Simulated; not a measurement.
{"formula": "Ba3ScAl2O8", "space_group": "C2/m", "property": "orbital make-up of the electronic states", "method": {"name": "r²SCAN, with Löwdin's projections of the states", "program": "our DFT code", "known_error": "In our tests on 61 crystals, our DFT code and VASP agreed within 0.05 eV on a centre and 1 point on a share nine times in ten, but another choice of orbitals often changes a share by 10 to 60% of itself, and typically moves a centre by 0.1 eV, or by 0.3 for an early metal's d and 0.7 for a metal's p."}, "notes": ["Our DFT code projects the states on free atoms' orbitals, made orthogonal by Löwdin's method, and our own script averages over energy, so counts and shares are approximate.", "A shell's centre is the mean energy of the middle 80% of its filled states, over all its element's atoms, and its marks are the means around their 10% and 90% points. Its count includes its share of the bonds, so a formally empty shell has one too.", "What a shell has below the lowest energy that is counted, as in the 2s bands of N, O and F, is left out, so its count can be short.", "Energies are from the valence-band top, and states are counted down to −12 eV, or −17 for Ba 5p. A shell may have gaps between its marks, so its centre is a mean and needn't be a level. Weight in a distant band can pull a mark far out, and the centre too.", "The shares of the highest filled and the lowest empty state are means over any states that are degenerate with them. Those within 0.3 eV can differ, since a flatter band nearby can outweigh that state.", "The rest of the states lies in shells that aren't named, such as most elements' outer s, or in no orbital, as between the atoms. Most metals' empty p shells aren't projected on, so their neighbours' counts and shares take in part of that weight.", "The empty d shell of Ba is projected on for the shares, and not for the counts.", "The d shells of Ba and Sc are wide enough to take in part of the neighbours' states, so their weight in the filled states can be too high.", "These states are calculated without spin–orbit coupling, which would split Ba 5p.", "The remaining notes are on the crystal's structure and ground state.", "Where the moments lie on non-metals, the gap in r²SCAN can be far narrower than a hybrid functional's.", "r²SCAN can choose the wrong magnetic order, or give one to a crystal that really has none."], "caution": "The crystal's structure or ground state is in some doubt; see the notes after the results.", "structure": {"cell": {"a": 9.98, "b": 5.725, "c": 7.374, "beta": 93.5}, "sites": [["Ba", "2a", 0, 0, 0], ["Ba", "4i", 0.3313, 0, 0.335], ["Sc", "2c", 0, 0, 0.5], ["Al", "4i", 0.3423, 0, 0.7621], ["O", "4i", 0.1688, 0, 0.701], ["O", "4i", 0.3797, 0, 0.9986], ["O", "8j", 0.0884, 0.2524, 0.3383]], "relaxed_in": "r²SCAN", "starting_structure": "a calculated one from the Alexandria database"}, "values": {"filled_shells": {"Ba 5p": {"electrons_per_atom": 5.9, "centre_eV": -10.41, "lower_mark_eV": -11.0, "upper_mark_eV": -9.3}, "Sc 3d": {"electrons_per_atom": 1.2, "centre_eV": -2.24, "lower_mark_eV": -4.4, "upper_mark_eV": -1.1}, "Al 3p": {"electrons_per_atom": 0.7, "centre_eV": -2.57, "lower_mark_eV": -6.9, "upper_mark_eV": -1.2}, "O 2p": {"electrons_per_atom": 5.2, "centre_eV": -1.59, "lower_mark_eV": -3.4, "upper_mark_eV": -0.4}}, "shares_within_0.3_eV_of_the_valence_band_top_percent": {"O 2p": 95, "Ba 5d": 2, "the rest": 2}, "shares_within_0.3_eV_of_the_conduction_band_bottom_percent": {"O 2p": 88, "Ba 5d": 5, "Al 3p": 2, "the rest": 5}, "shares_of_the_highest_filled_state_percent": {"O 2p": 98, "Ba 5d": 1, "the rest": 2}, "shares_of_the_lowest_empty_state_percent": {"O 2p": 86, "Ba 5d": 4, "Al 3p": 3, "Sc 3d": 1, "the rest": 6}, "other_spins_edge_below_the_valence_band_top_eV": 0.02, "other_spins_edge_above_the_conduction_band_bottom_eV": 3.56, "top_and_bottom_have_opposite_spins": false}, "ground_state": {"method": "r²SCAN", "program": "our DFT code", "energy_above_hull_meV_per_atom": 53, "magnetic_order": "ferromagnetic", "kind_of_order_is_decided_in_this_method": false}, "notes_on_the_results": {"notes": ["The highest energy at which Ba 5p holds most of the states is −9.93 eV, and the next band begins 5.30 eV above that.", "The remaining notes are on the crystal's structure and ground state.", "The crystal's relaxation began in space group P-3m1 with 14 atoms in the primitive cell, and didn't keep that symmetry.", "The magnetic order is undecided, since the lowest states are too close to rank with confidence."]}, "run_times": {"this_property": ["Our DFT code, r²SCAN single point with density of states, 2 runs (28 atoms, 6×6×6 k-mesh, 11×11×11 k-mesh for the density of states, spin-polarised): 5.6 to 6.7 min each on 16 vCPUs.", "Of these, the runs added for the analysis of the shells (methods run: r²SCAN) used 89 vCPU-minutes.", "Of these, the runs added for the analysis of the band edges (methods run: r²SCAN) used 1.8 vCPU-hours.", "A calculation may also rest on runs that weren't added for it."]}}